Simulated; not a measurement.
{"formula": "Ni3TeO6", "space_group": "R3", "property": "the gap and the moments in a hybrid functional", "method": {"name": "a hybrid functional, starting from the crystal as relaxed in r²SCAN+U (U = 2.4 eV on Ni)", "program": "dft", "settings": {"hybrid": "r2SCAN0"}, "run_in": "r²SCAN0", "as_run": ["The DFT code calculated the crystal as relaxed in r²SCAN+U, with no atom moved and in its magnetic order, in r²SCAN0, which has 25% exact exchange at every range, with the rest of exchange and correlation from r²SCAN."], "in_general": "Bands and any moments are made self-consistent in the hybrid from the ground state's magnetic order, with atoms held and without spin–orbit coupling. The less a crystal screens, the more exact exchange it needs. In our tests against 125 nonmagnetic solids' measured gaps, HSE06 was mostly nearer where PBE0 gave under 5 eV, which averaged 0.5 too wide. PBE0 was nearer above. Beyond 6.5 eV both fell short. The DFT code gives the levels and the moments, and our own scripts find the band edges among them."}, "notes": ["The DFT code calculated the crystal as relaxed in r²SCAN+U, with no atom moved and in its magnetic order, in r²SCAN0, which has 25% exact exchange at every range, with the rest of exchange and correlation from r²SCAN."], "values": {"band_gap_by_r²SCAN0_in_eV": 4.63}, "structure": {"cell": {"a": 5.117, "c": 13.805}, "sites": [["Ni", "3a", 0, 0, 0], ["Ni", "3a", 0, 0, 0.2026], ["Ni", "3a", 0, 0, 0.4933], ["Te", "3a", 0, 0, 0.694], ["O", "9b", 0.0309, 0.6916, 0.7641], ["O", "9b", 0.0406, 0.3706, 0.2694]], "relaxed_in": "r²SCAN+U (U = 2.4 eV on Ni)", "starting_structure": "a measured one from the Crystallography Open Database"}, "notes_on_the_results": {"notes": ["Band gap (r²SCAN0): 4.63 eV, indirect. The least direct gap is 4.71 eV. That is in the zone of the magnetic cell, which is twice as large as the crystal's primitive cell and folds its bands. r²SCAN+U's own gap is 2.37 eV, and its least direct gap is 2.44 eV.", "Moments in r²SCAN0: Ni1 1.74 (1.68 before), Ni2 1.75 (1.70 before), Ni3 1.75 (1.69 before) μB, with a net moment of 0.00 μB per formula unit."]}, "run_times": {"this_calculation": ["r²SCAN0 single point with band energies (20 atoms, 32 k-points, bands at 1 k-point, spin-polarised): 1.9 min on 16 vCPUs (AMD EPYC)."]}}